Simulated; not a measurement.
{"formula": "RbSCN", "space_group": "Pnma", "property": "spin–orbit splittings at the band edges", "method": {"name": "r²SCAN with spin–orbit coupling", "program": "dft", "known_error": "In our tests on 11 semiconductors with no atom heavier than tellurium, r²SCAN's split-off energies were typically 5% under the measured ones (in Carrier and Wei, arXiv:cond-mat/0403409), while its gaps are usually too narrow, and its spin splittings have had only one test against measurement (Sakano et al., arXiv:1205.3005)."}, "notes": ["The bands, and so the gap, were made self-consistent with spin–orbit coupling, with no atom moved.", "The crystal has an inversion, which with time reversal keeps every level twofold, so no band's spins are split.", "Coordinates of k are in the reciprocal axes of the conventional cell.", "The remaining notes are on the crystal's structure and ground state.", "The gap in r²SCAN+rVV10 is typically 20 to 30% too narrow, by our tests."], "structure": {"cell": {"a": 16.014, "b": 4.728, "c": 5.887}, "sites": [["Rb", "4c", 0.1068, 0.25, 0.1136], ["C", "4c", 0.3764, 0.25, 0.1625], ["N", "4c", 0.4248, 0.25, 0.3135], ["S", "4c", 0.3097, 0.25, 0.9528]], "relaxed_in": "r²SCAN+rVV10", "starting_structure": "a calculated one, made by putting other elements into a structure from the Materials Project or the Crystallography Open Database and relaxing it with the learned potential PET-OMat"}, "values": {"r²SCAN_gap_without_the_coupling_eV": 4.59, "r²SCAN_gap_with_the_coupling_eV": 4.59, "valence_top_at": "near k = (0, 0, 0.33)", "conduction_bottom_at": "Γ", "valence_spin_splitting_meV": 0, "valence_spin_splitting_coefficient_α_eV_Å": 0, "conduction_spin_splitting_meV": 0, "conduction_spin_splitting_coefficient_α_eV_Å": 0}, "ground_state": {"method": "r²SCAN+rVV10", "program": "dft", "energy_above_hull_meV_per_atom": 62, "magnetic_order": "none"}, "notes_on_the_results": {"notes": ["Without the coupling, neither edge is a threefold level that lies clear of the other bands, so no split-off energy is given."]}, "run_times": {"this_property": ["r²SCAN single point, 2 runs (16 atoms): 5 s (24 k-points) and 13 s (100 k-points) on 4 vCPUs.", "r²SCAN single point with band energies (16 atoms, 24 k-points, bands at 47 k-points): 9 s on 16 vCPUs (Intel Xeon).", "r²SCAN single point with band energies (16 atoms, 24 k-points, bands at 11 k-points): 9 s on 4 vCPUs (Intel Xeon).", "r²SCAN+SOC single point with band energies (16 atoms, 24 k-points, with a search for the band edges over many further k-points): 14 s on 16 vCPUs (Intel Xeon).", "Together these used 7.9 vCPU-minutes."]}}